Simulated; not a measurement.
{"kind": "the pinning of a ferroelectric domain wall by a point defect", "material": "Hf₀.₅Zr₀.₅O₂ (ordered, in planes that alternate along c)", "phase": "the polar orthorhombic phase (Pca2₁), with its long axis a, its polar and spacer layers of oxygen stacked along b, and its polar axis c. Its non-polar parent is taken as the cubic fluorite", "condition": "on its own relaxed lattice", "wall": "180° wall on (100), with the tetragonal pattern reversed and the polar layers in register", "domains": "B is A under the operation (a,b,−c) about a cation's site of the cubic fluorite. The tetragonal pattern is the oxygen columns' alternating shift along a.", "route": "As the wall moves, the threefold oxygens pass through the cations' plane, into the next tetrahedron along c.", "defect": "H in place of O, with a charge of +1", "site": "at (0.25, 0.75, 0.25) of the non-polar parent's cell. The oxygen's site has 3 cation neighbours in A and 3 in B", "method": "Plane-wave PAW DFT at 0 K, with no applied field and no zero-point energy, in our DFT code, whose builds are named with the runs below. The main method is r²SCAN+rVV10, on whose forces the structures were relaxed. The periodic cell has 192 sites and two walls, and is 42 Å long. Its vectors are held at the clean cell's, midway through a step. The defect repeats every 7.1 Å along the wall, one to 51 Å², and every energy is for that area. A uniform background balances its charge, with no correction. Its images make a charged sheet, whose field can attract a wall that is more polarisable than a domain. One wall was put at 6 places, 2.6 Å apart. At each, the defect began on its own site, wherever the switching had carried that, and its diffusion wasn't searched. Deep in a domain the defect lies 10.4 Å or more from either wall. Each time DFT relaxed it, the learned potential PET-MAD then relaxed 11 shaken copies, and DFT tried the lowest other forms that it found, and those from the wall's other places, if any. PET-MAD also relaxed up to 12 starts each time with one nearby oxygen moved by about 1 Å. DFT tried up to three low forms from those, and any like forms from the other places, short of a hop, which lowered none of the structures. The cell's second wall has a slightly higher form than the first, and fell out of it in 3 of the relaxations. Each time it was put back and the cell relaxed again, so that its fall wouldn't count as the defect's. Switching carries the defect along, and a wall that leaves it behind wasn't calculated. A wall's stated distance leaves out any slide or lean of under a fifth of a step. At its lowest place, the host's moves and any empty site count from a clean cell whose wall lies only about there, which can shift them by 0.1 Å or more. A climbing elastic band joins each place to the next. It began on the clean wall's path, and on another too where PET-MAD found a lower one from other orders of the moving rows. The values in r²SCAN, PBEsol, LDA and HSE06 are single points on the main method's structures, stretched to each one's own lattice, which tend to agree better than separate relaxations would. Our DFT code's energies are on a shifted 2×2×1 k-mesh, at a cutoff of 540 eV (510 in HSE06). Its search for lower electronic states was on for each of those points, which were closed shells, without spin.", "numerical_checks": "For 55 cases in AlN, GaN and ZnO, a cell of 1.5 or 2 times the area, with longer columns, changed 54 bindings by 0.012 eV on average (7% of their mean size, and 0.15 eV at most, though some under 0.04 eV rose by half or more), and one by 0.22 eV, or 46% (GaN's N vacancy with a charge of +3, which took another form in the wider cell). But the barrier through the defect, less the clean wall's, fell in 46 of the 47 that have one, on average by about 100% of its mean size, and in nine enough to change its sign. For three defects in PbTiO₃, at 2.25 times the area, those two changes were 27% and 87%. For six at HfO₂'s Pbca wall, at twice the area, they were 7% and 104%, and for a charged vacancy the second changed sign. At another of HfO₂'s (010) walls three bindings fell by 8 to 38%, most for a charged vacancy that had held the wall partway through a step. So barriers, and such bindings, hold only for the cell that is named. Other walls of fluorites, and the niobates, hadn't been compared so. In 16 cases VASP's bindings on the same structures differed by 4% on average. Three times as many shaken copies changed none of 15 defects in AlN, HfO₂ and PbTiO₃ by over 1 meV, but shakes can miss a lower form altogether. Only fluorites can have had such starts, and the method says if they did. ", "series": ["The 180° wall on (100), with the tetragonal pattern reversed and the polar layers in register, moving so that the threefold oxygens pass through the cations' plane, into the next tetrahedron along c, in Hf₀.₅Zr₀.₅O₂ (ordered, in planes that alternate along c), on its own relaxed lattice, with a defect at (0.25, 0.75, 0.25) of the non-polar parent's cell, in a supercell of 192 sites, changing the defect", "The 180° wall on (100), with the tetragonal pattern reversed and the polar layers in register, moving so that the threefold oxygens pass through the cations' plane, into the next tetrahedron along c, with H in place of O, with a charge of +1, at (0.25, 0.75, 0.25) of the non-polar parent's cell, in a supercell of 192 sites, changing the crystal"], "lab_check": "No measured wall energy, barrier or binding energy was found for HfO₂ or ZrO₂, so these values are unchecked. Of the first twelve 180° walls calculated in Hf₀.₅Zr₀.₅O₂, the main method's lowest is the one that is locally Pbca, which is the one that has been imaged (PMC8814215). That is a weak test, since earlier calculations agree. A preprint's line scans find more La at two of HfO₂'s walls than in the domains (arXiv:2603.15041), and our mark, set beforehand, was that La paired with a vacancy binds by over 0.05 eV at more than half of the walls. It does so at four of the six that were calculated, one of them by only 0.07 eV, and the other two give no binding, since the vacancy hops. That too is weak, as it tests only a sign, and our rule for telling a hop was settled after those runs.", "doubts": ["Some of these results are doubtful; see the notes after them."], "frame": "The wall lies in the xy plane, with the domain A above it and B below, and a step moves it upwards, so that B grows. From the non-polar parent, A's cations are shifted against its anions towards +x, and B's towards −x, and at a 90° wall both towards +z as well. A row is a line of atoms along x.", "meanings": "The binding energy is how far the lowest of the wall's places lies below the defect deep in the domain that it prefers. It's about zero or negative for a defect that repels the wall. It's counted from the named site, and another may be far lower even in a domain. The highest climb is the largest rise from any place to a later one as the wall passes, where steps beyond those calculated are taken to have the clean barrier.", "binding_energy_eV": {"r²SCAN+rVV10": 0.398, "r²SCAN": 0.418, "PBEsol": 0.379, "LDA": 0.373, "HSE06": 0.439}, "energy_deep_in_B_less_that_deep_in_A_eV": {"r²SCAN+rVV10": -0.003, "r²SCAN": -0.003, "PBEsol": -0.004, "LDA": -0.003, "HSE06": -0.004}, "clean_wall's_barrier_eV": {"r²SCAN+rVV10": 0.112, "r²SCAN": 0.105, "PBEsol": 0.116, "LDA": 0.138, "HSE06": 0.106}, "highest_climb_to_pass_the_defect_upwards_and_downwards_eV": {"r²SCAN+rVV10": [0.54, 0.513], "r²SCAN": [0.553, 0.527], "PBEsol": [0.527, 0.499], "LDA": [0.545, 0.515], "HSE06": [0.577, 0.549]}, "agreement": "The methods agree on the sign of the defect's binding energy to the wall, and span 15% of the largest value. The methods agree on the sign of the highest climb to pass the defect, in the harder direction, less the clean wall's barrier, and span 14% of the largest value.", "as_the_wall_passes": {"states": ["defect deep in A", "wall 5.2 Å below the defect", "top of band 1", "wall 2.6 Å below the defect", "top of band 2", "wall 0.4 Å above the defect", "top of band 3", "wall 5.3 Å above the defect", "top of band 4", "wall 7.9 Å above the defect", "defect deep in B"], "energies_eV": {"r²SCAN+rVV10": [0.0, -0.008, 0.1, -0.021, 0.039, -0.401, 0.108, 0.05, 0.14, 0.014, -0.003], "r²SCAN": [0.0, -0.008, 0.093, -0.021, 0.024, -0.421, 0.098, 0.048, 0.132, 0.013, -0.003], "PBEsol": [0.0, -0.009, 0.1, -0.025, 0.04, -0.383, 0.104, 0.054, 0.144, 0.016, -0.004], "LDA": [0.0, -0.009, 0.122, -0.025, 0.064, -0.376, 0.122, 0.059, 0.168, 0.018, -0.003], "HSE06": [0.0, -0.01, 0.091, -0.024, 0.026, -0.443, 0.096, 0.052, 0.134, 0.015, -0.004]}}, "in_r²SCAN+rVV10": {"clean_wall_energy_mJ_per_m2": 250, "single_domain": {"lattice_Å": {"a": 5.251, "b": 5.039, "c": 5.063}, "change_of_polarisation_as_the_wall_passes_by_Berry_phases_µC_per_cm2": 134.4}, "deep_in_A": {"H in place of O": {"distances_to_the_nearest_counter_ions_Å": [2.08, 2.25, 2.25, 3.22], "Bader_charge": -0.65}, "furthest_move_of_a_host_atom": "O, by 0.12 Å"}, "deep_in_B": {"H in place of O": {"distances_to_the_nearest_counter_ions_Å": [2.08, 2.25, 2.25, 3.22], "Bader_charge": -0.65}, "furthest_move_of_a_host_atom": "O, by 0.12 Å"}, "at_the_lowest_of_the_wall's_places": {"H in place of O": {"distances_to_the_nearest_counter_ions_Å": [2.05, 2.08, 2.7, 2.9], "Bader_charge": -0.63}, "furthest_move_of_a_host_atom": "O, by 0.16 Å"}}, "from_the_last_filled_level_to_the_first_empty_one_on_the_k-mesh_deep_in_A_deep_in_B_and_at_the_lowest_place_eV": {"about": "The charged sheet bends the bands across this cell, which can narrow these by 1 eV or more, and in a squat cell its images can widen them. So they're neither the crystal's gap nor a lone defect's level.", "r²SCAN+rVV10": [3.85, 3.68, 3.96], "HSE06": [4.9, 4.72, 4.97], "with_the_walls_and_no_defect": {"r²SCAN+rVV10": 4.36, "HSE06": 5.48}}, "structure_in_r²SCAN+rVV10": {"about": "The atoms within 3.9 Å of the defect at the lowest of the wall's places, in Å from it.", "atoms": ["H 0.000 0.000 0.000", "Hf -0.133 1.858 0.849", "Hf 0.087 -0.961 -1.840", "O 2.038 -0.048 -1.306", "O -2.048 0.882 1.193", "O -1.296 -2.097 -0.650", "O 0.537 0.779 2.449", "Zr 2.472 -0.948 0.509", "O -0.533 0.821 -2.530", "O 1.208 -2.446 -0.631", "O 1.161 -1.813 1.871", "O 1.213 2.531 -0.622", "Zr -2.708 -0.903 0.501", "O -1.367 -1.890 2.012", "O -2.919 -0.077 -1.399", "O -1.295 2.894 -0.678", "O 2.972 0.888 1.205", "Hf -0.134 -3.251 0.815", "Hf -0.111 -0.913 3.434", "Zr -2.484 1.763 -2.127", "Zr 2.567 1.766 -2.119"]}, "notes_on_the_results": {"doubts": ["At 1 of its places the flat wall was no minimum, and all or part of it moved with no barrier."]}, "run_times": ["r²SCAN+rVV10 relaxation of the unit cell in our DFT code, with starts or steps proposed by the learned potential PET-MAD, and its Berry phases (12 atoms): 55 s on 8 vCPUs (AMD EPYC).", "r²SCAN+rVV10 relaxations and elastic bands of a clean wall in our DFT code, with starts or steps proposed by the learned potential PET-MAD and a rough term for long-range fields (96 atoms): 1,049 s on 16 vCPUs (AMD EPYC).", "r²SCAN+rVV10 single points in our DFT code, with a search for lower electronic states, 3 runs (96 to 192 atoms): 514 to 4,888 s each on 16 vCPUs (AMD EPYC, Intel Xeon, Intel Xeon Platinum 8488C).", "r²SCAN+rVV10 relaxations and elastic bands of the clean wall in the defect's cell, in our DFT code, with starts or steps proposed by the learned potential PET-MAD (192 atoms): 2,527 s on 32 vCPUs (AMD EPYC).", "r²SCAN+rVV10 relaxations of the defect with the wall at one place, in our DFT code, with starts or steps proposed by the learned potential PET-MAD, 11 runs (192 atoms): 100 to 861 s each on 16 vCPUs (AMD EPYC, Intel Xeon, Intel Xeon 6975P-C, Intel Xeon Platinum 8488C).", "r²SCAN+rVV10 relaxations in our DFT code, where the defect's forms at the wall's places differed, from each other's (192 atoms): 1,894 s on 16 vCPUs (Intel Xeon).", "a search by the learned potential PET-MAD for forms of the defect with one anion moved far, and r²SCAN+rVV10 relaxations in our DFT code of any low ones, 8 runs (192 atoms): 85 to 360 s each on 16 vCPUs (AMD EPYC, Intel Xeon, Intel Xeon 6975P-C, Intel Xeon Platinum 8488C).", "r²SCAN+rVV10 elastic bands of one step of the wall, in our DFT code, with starts or steps proposed by the learned potential PET-MAD, 4 runs (192 atoms): 1,396 to 2,501 s each on 16 vCPUs (AMD EPYC, Intel Xeon, Intel Xeon 6975P-C).", "r²SCAN relaxation of the unit cell in our DFT code, with starts or steps proposed by the learned potential PET-MAD, and its Berry phases (12 atoms): 61 s on 8 vCPUs (AMD EPYC).", "r²SCAN single points in our DFT code, with a search for lower electronic states, 2 runs (192 atoms): 1,567 to 5,205 s each on 16 vCPUs (AMD EPYC, Intel Xeon Platinum 8375C).", "PBEsol relaxation of the unit cell in our DFT code, with starts or steps proposed by the learned potential PET-MAD, and its Berry phases (12 atoms): 62 s on 8 vCPUs (AMD EPYC).", "PBEsol single points in our DFT code, with a search for lower electronic states, 2 runs (192 atoms): 370 to 905 s each on 16 vCPUs (Intel Xeon, Intel Xeon Platinum 8488C).", "LDA relaxation of the unit cell in our DFT code, with starts or steps proposed by the learned potential PET-MAD, and its Berry phases (12 atoms): 55 s on 8 vCPUs (AMD EPYC).", "LDA single points in our DFT code, with a search for lower electronic states, 2 runs (192 atoms): 613 to 834 s each on 16 vCPUs (Intel Xeon, Intel Xeon Platinum 8488C).", "HSE06 relaxation of the unit cell in our DFT code, with starts or steps proposed by the learned potential PET-MAD (12 atoms): 60 s on 8 vCPUs (AMD EPYC).", "HSE06 single points in our DFT code, with a search for lower electronic states (192 atoms): 3,895 s on 32 vCPUs (AMD EPYC).", "HSE06 single points in our DFT code, with a search for lower electronic states (192 atoms): 269 s on one H100."]}